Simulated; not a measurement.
{"formula": "Eu2GeS4", "space_group": "P2_1", "property": "Mössbauer parameters", "of": {"nucleus": "151Eu"}, "method": {"name": "r²SCAN", "program": "dft", "known_error": "In our tests its isomer shifts missed 26 measured ones by 1.3 mm/s on average, of a range of 14."}, "notes": ["The parameters are for atoms at rest. Velocities are for the γ ray of 21.54 keV. The coupling is eQVzz, for the ground level's tabulated quadrupole moment Q of +903 mb (Stone, IAEA, INDC(NDS)-0833, 2021). A site's number counts its element's sites in the structure's order.", "The isomer shift is against EuF₃, from the density at the nucleus by a straight line that is fitted to the measured shifts of 26 sites. It spreads the shifts of Eu(II) about half as widely again as they are measured. For Eu(III) it has held only in oxides and a fluoride. Beside Cl and Br, r²SCAN left that ion partly divalent, and its shift 4 mm/s too low. We haven't compared this nucleus's calculated couplings with measured ones.", "Spin–orbit coupling is left out, which can move the gradients at and beside Eu. In our tests it moved some heavy elements' by next to nothing, and Bi's in Bi₂Se₃ by over half.", "The gradients are those of the magnetic state, whose order, uneven filling of the orbitals or slight distortion can give a site a gradient or an asymmetry that the structure's symmetry forbids.", "The remaining notes are on the crystal's structure and ground state.", "r²SCAN can make the volume of a compound of divalent Eu 5% too small.", "r²SCAN puts europium's filled 4f states too high, so the real gap may be much wider than r²SCAN's.", "r²SCAN can choose the wrong magnetic order, or give one to a crystal that really has none."], "values": {"sites": {"Eu1": {"isomer_shift_mm_per_s": -12.5, "quadrupole_coupling_mm_per_s": -9.23, "Vzz_1e21_V_per_m2": -7.35, "asymmetry": 0.1, "Vzz_axis": "at 32° to its shortest bond (to S)"}, "Eu2": {"isomer_shift_mm_per_s": -13.3, "quadrupole_coupling_mm_per_s": 6.78, "Vzz_1e21_V_per_m2": 5.39, "asymmetry": 0.52, "Vzz_axis": "at 58° to its shortest bond (to S)"}}, "mean_isomer_shift_mm_per_s": -12.9}, "structure": {"cell": {"a": 6.646, "b": 6.793, "c": 8.025, "beta": 107.98}, "sites": [["Eu", "2a", 0.2161, 0, 0.0519], ["Eu", "2a", 0.2605, 0.9899, 0.5655], ["Ge", "2a", 0.2344, 0.53, 0.8035], ["S", "2a", 0.011, 0.2647, 0.264], ["S", "2a", 0.0302, 0.2644, 0.7487], ["S", "2a", 0.4155, 0.5763, 0.0826], ["S", "2a", 0.4298, 0.5639, 0.6256]], "relaxed_in": "r²SCAN", "starting_structure": "a calculated one from the Materials Project"}, "ground_state": {"method": "r²SCAN", "program": "dft", "energy_above_hull_meV_per_atom": 0, "magnetic_order": "ferromagnetic"}, "notes_on_the_results": {"notes": ["No hyperfine field is given, since in our tests at Eu and Gd its contact part was 3 to 8 times the whole measured field."]}, "run_times": {"this_property": ["r²SCAN single point with electric field gradients (14 atoms, 120 k-points, spin-polarised): 53 s on 16 vCPUs (AMD EPYC)."]}}